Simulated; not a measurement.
{"formula": "Tl2CdBr4", "space_group": "Pbam", "property": "spin–orbit splittings at the band edges", "method": {"name": "r²SCAN with spin–orbit coupling", "program": "dft", "known_error": "In our tests on 11 semiconductors with no atom heavier than tellurium, r²SCAN's split-off energies were typically 5% under the measured ones (in Carrier and Wei, arXiv:cond-mat/0403409), while its gaps are usually too narrow, and its spin splittings have had only one test against measurement (Sakano et al., arXiv:1205.3005)."}, "notes": ["The bands, and so the gap, were made self-consistent with spin–orbit coupling, with no atom moved.", "The crystal has an inversion, which with time reversal keeps every level twofold, so no band's spins are split.", "The ground state's gap with the coupling is from another run, whose band edges were sought in another way.", "Coordinates of k are in the reciprocal axes of the conventional cell.", "The remaining notes are on the crystal's structure and ground state.", "Without spin–orbit coupling, the gap in r²SCAN+rVV10 of a halide of Tl or Pb is typically about 10% too narrow.", "With spin–orbit coupling a gap in r²SCAN+rVV10 is usually too narrow, so it needn't be nearer the real one than the gap without."], "values": {"r²SCAN_gap_without_the_coupling_eV": 3.11, "r²SCAN_gap_with_the_coupling_eV": 2.83, "valence_top_at": "Γ", "conduction_bottom_at": "zone-boundary point k = (0, 0, 0.5)", "valence_spin_splitting_meV": 0, "valence_spin_splitting_coefficient_α_eV_Å": 0, "conduction_spin_splitting_meV": 0, "conduction_spin_splitting_coefficient_α_eV_Å": 0}, "structure": {"cell": {"a": 8.584, "b": 12.452, "c": 4.214}, "sites": [["Tl", "4g", 0.0811, 0.3291, 0], ["Cd", "2b", 0, 0, 0.5], ["Br", "4g", 0.199, 0.0672, 0], ["Br", "4h", 0.135, 0.8031, 0.5]], "relaxed_in": "r²SCAN+rVV10", "starting_structure": "a calculated one, made by putting other elements into a structure from the Materials Project or the Crystallography Open Database and relaxing it with the learned potential PET-OMat"}, "ground_state": {"method": "r²SCAN+rVV10", "program": "dft", "energy_above_hull_meV_per_atom": 25, "magnetic_order": "none"}, "notes_on_the_results": {"notes": ["Without the coupling, neither edge is a threefold level that lies clear of the other bands, so no split-off energy is given."]}, "run_times": {"this_property": ["r²SCAN single point, 2 runs (14 atoms): 7 s (30 k-points) and 13 s (108 k-points) on 4 vCPUs (AMD EPYC).", "r²SCAN single point with band energies (14 atoms, 30 k-points, bands at 54 k-points): 9 s on 16 vCPUs (AMD EPYC).", "r²SCAN single point with band energies, 2 runs (14 atoms, 30 k-points): 13 s (bands at 8 k-points) and 23 s (bands at 22 k-points) on 4 vCPUs (Intel Xeon).", "r²SCAN+SOC single point with band energies (14 atoms, 30 k-points, with a search for the band edges over many further k-points): 17 s on 16 vCPUs (AMD EPYC).", "Together these used 11 vCPU-minutes."]}}